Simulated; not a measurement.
{"formula": "Ba2AgZn2Al", "space_group": "Ibam", "property": "electric field gradients and quadrupole couplings", "method": {"name": "r²SCAN", "program": "dft", "known_error": "In our tests on 74 crystals, 83 quadrupole couplings of various elements lay typically 10% from the measured ones, and within 25% four times in five, though small ones can be far off."}, "notes": ["The gradients are for atoms at rest. Vzz is the tensor's principal value of largest size. A coupling is the size of eQVzz/h, for the isotope's tabulated quadrupole moment Q (Stone, IAEA, INDC(NDS)-0833, 2021)."], "caution": "Some of these results are doubtful; see the notes after them.", "values": {"sites": {"Ba": {"Vzz_1e21_V_per_m2": 2.48, "asymmetry": 0.11, "isotope": "137Ba", "quadrupole_coupling_size_MHz": 14.2, "highest_NQR_line_MHz": 7.09}, "Ag": {"Vzz_1e21_V_per_m2": 4.73, "asymmetry": 0.45}, "Zn": {"Vzz_1e21_V_per_m2": 2.24, "asymmetry": 0.51, "isotope": "67Zn", "quadrupole_coupling_size_MHz": 6.6, "highest_NQR_line_MHz": 1.89}, "Al": {"Vzz_1e21_V_per_m2": -2.36, "asymmetry": 0.38, "Vzz_axis": "along b", "isotope": "27Al", "quadrupole_coupling_size_MHz": 8.37, "highest_NQR_line_MHz": 2.44}}}, "structure": {"cell": {"a": 6.357, "b": 16.965, "c": 6.417}, "sites": [["Ba", "8j", 0.2458, 0.1579, 0], ["Ag", "4a", 0, 0, 0.25], ["Zn", "8j", 0.2346, 0.4135, 0], ["Al", "4b", 0.5, 0, 0.25]], "relaxed_in": "r²SCAN", "starting_structure": "a calculated one from the Alexandria database"}, "ground_state": {"method": "r²SCAN", "program": "dft", "energy_above_hull_meV_per_atom": 58, "magnetic_order": "none"}, "notes_on_the_results": {"notes": ["By Löwdin's projections, Al's p orbital along the axis of Vzz holds 1.04 electrons, and the two across it 0.86 each on average. These counts move charge from anions to cations, so they compare only between sites with like neighbours, and to about 0.03 electron. In our tests an imbalance of under 0.2 electron followed the gradient poorly.", "At Ba, Ag and Zn, a coarser mesh of k-points may change the gradient by up to a quarter, or by 0.04 × 10²¹ V/m² where it is small."]}, "run_times": {"this_property": ["r²SCAN single point with electric field gradients, 2 runs (12 atoms): 14 s (256 k-points) and 18 s (576 k-points) on 16 vCPUs.", "r²SCAN single point (12 atoms, 256 k-points): 14 s on 16 vCPUs (AMD EPYC).", "Together these used 12 vCPU-minutes."]}}